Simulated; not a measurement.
{"formula": "Ca3Pd7Si4", "space_group": "C2/m", "property": "surface energy and work function", "of": {"face": "(0 0 1)", "termination": "half a plane of Pd, with Pd at 0.62 Å and Ca at 1.25 Å beneath it as cut"}, "method": {"name": "r²SCAN on a slab", "program": "dft", "known_error": "In our r²SCAN tests, work functions were 0.2 eV too low on average and up to 0.7 (37 faces of 16 crystals), and five elements' mean surface energies within 21% of measurement; compounds' are untested."}, "notes": ["The surface stress is rough: in our test on one face of a metal, it went from 0.8 to 1.9 N/m with the mesh and the thickness.", "The cut leaves half of one plane on each side, and a face that ends in a whole plane can have very different values.", "The slab is bare and stoichiometric. A learned potential (PET-OMat) chose its cut and starting positions, from which r²SCAN relaxed it. A reconstruction may have been missed, and no other thickness was tried."], "structure": {"cell": {"a": 15.56, "b": 4.028, "c": 9.395, "beta": 125.49}, "sites": [["Ca", "2a", 0, 0, 0], ["Ca", "4i", 0.3309, 0, 0.3362], ["Pd", "2c", 0, 0, 0.5], ["Pd", "4i", 0.1702, 0, 0.4193], ["Pd", "4i", 0.3038, 0, 0.958], ["Pd", "4i", 0.4944, 0, 0.7307], ["Si", "4i", 0.1124, 0, 0.8322], ["Si", "4i", 0.3343, 0, 0.7245]], "relaxed_in": "r²SCAN", "starting_structure": "a calculated one from the Alexandria database", "slab": {"atoms": 56, "thickness_A": 15.3, "surface_cell": {"a": 8.06, "b": 8.04, "gamma": 104.5}}}, "values": {"surface_energy_J_per_m2": 1.26, "work_function_eV": 3.74, "tensile_surface_stress_averaged_over_directions_N_per_m": 1.0, "outer_atoms_move_out_from_slab_middle_A": {"Pd": -0.27}}, "ground_state": {"method": "r²SCAN", "program": "dft", "energy_above_hull_meV_per_atom": 42, "magnetic_order": "none"}, "notes_on_the_results": {"notes": ["The cut breaks 25.5 Ca–Pd (2.94 to 3.06 Å), 16.0 Pd–Pd (2.85 to 3.15 Å) and 9.6 Pd–Si (2.50 to 2.54 Å) bonds per nm², for the two new faces together.", "Another cut of this face gives 1.21 J/m², as the mean of its two sides.", "Another cut of this face gives 1.18 J/m², as the mean of its two sides."]}, "run_times": {"this_property": ["The learned potential PET-OMat, first guess at the structure, which DFT may not use (14 atoms): 18 s on 4 vCPUs (AMD EPYC).", "The learned potential PET-OMat, screening and relaxations of candidate slabs, 4 runs (at most 112 atoms): from 51 s (1 face) to 7.8 min (14 faces) on 16 vCPUs (AMD EPYC), summing to 11 min.", "r²SCAN relaxation in a fixed cell (70 atoms, 15 k-points, cell with vacuum, 5 steps): 6 s on one H100 GPU.", "r²SCAN relaxation in a fixed cell, 4 runs (cell with vacuum): from 37 s (28 atoms, 45 k-points, 5 steps) to 3.2 min (56 atoms, 25 k-points, 10 steps) on 16 vCPUs, summing to 7.2 min.", "r²SCAN single point, 9 runs: from 26 s (14 atoms, 882 k-points) to 4.7 min (70 atoms, 35 k-points, cell with vacuum) on 16 vCPUs, summing to 19 min.", "Together these used 9.9 vCPU-hours and 6 s of an H100.", "These runs were for 5 cuts of its faces together."]}}